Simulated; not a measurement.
{"material": "amorphous SiO₂/largely crystalline HfO₂ with an oxide layer of 75% Al and 25% Pb", "family": "dipole layers between amorphous silica and largely crystalline hafnia", "design": {"dopant": "Pb", "codopant": "Al", "share": 75}, "added_cations_1e14_per_cm2": {"Al": 5.44, "Pb": 1.81}, "method": "Learned potentials made this structure. NEP89 quenched the two films, and PET-MAD relaxed them, and then, with every mass set to 25 u, melted the middle of the stack at 5000 K, held it at 3200 K for 4.5 ps, cooled it to 1400 K in 9 ps and then to 100 K, and relaxed it. r²SCAN at 500 eV (PAW, Γ point, dipole correction) then relaxed it for up to 12 steps, towards 0.12 eV/Å. Atoms tagged 0 stayed where the potentials put them, and those tagged 2 moved as one body. The undoped stacks' and crystalline oxides' values were calculated beforehand in the DFT code, with the same PAW files. A threshold shift is the vacuum step of a blank, which is the same stack with a layer of HfO₂, less this stack's.", "check_against_measurements": "This method missed its check: for six elements, differences between mean shifts were 0.32 V off, where 0.25 was allowed and predicting no change gives 0.44. That supports a large change's direction, and not its size. The other quantities are unchecked. Measured with Al alone, in other stacks: +40 mV for each 10¹⁴/cm² (Suarez-Segovia et al., IEEE Electron Device Letters), and +0.12 V for 0.56 nm of its oxide (Zheng et al., IEEE Transactions on Electron Devices, 2022). No measured shift was compared for Pb.", "limits": "There is no silicon channel, gate metal or fixed charge, and the layer was put at the interface by hand. The potentials have no explicit long-range electrostatics. PET-MAD's energies favour large dipoles more than r²SCAN's do, so it probably exaggerates differences between layers. The slab's free faces can set its gap. The melt's height is fixed by an assumed volume for each oxide, which the added thickness mostly repeats.", "note": "This is one small glass. Its step scatters from glass to glass by 0.6 to 1.2 V, depending on the layer, so only the mean of many is a prediction. A state's shares are as the DFT code divides it among the atoms, and another division would give other shares.", "zero_of_the_shifts": "The blank only adds HfO₂ to HfO₂, which should shift nothing, yet its vacuum step lies 0.26 ± 0.05 V from that of the stack with no layer, for an unknown cause. So the zero of these shifts is unsure by about that much, and those from the blank were mostly more negative than the measured ones. This layer's mean shift is negative from the blank and positive from the stack with no layer, so the calculation doesn't show which way it moves a threshold.", "threshold_shift_of_all_cells_V": {"mean": -0.208, "standard_error": 0.081, "cells": 128, "mean_from_the_stack_with_no_layer": 0.057}, "r2SCAN": {"vacuum_step_hafnia_less_silica_eV": -1.287, "slab_gap_eV": 3.733, "highest_filled_state_shares": {"O": 0.95, "Si": 0.0, "Hf": 0.02, "Pb": 0.0, "Al": 0.03}, "lowest_empty_state_shares": {"O": 0.41, "Si": 0.0, "Hf": 0.58, "Pb": 0.0, "Al": 0.0}, "threshold_shift_V": 0.197, "largest_force_left_eV_per_angstrom": 0.368, "dopants": {"Al": {"effective_coordination_number": 3.9, "oxygen_bond_angstrom": 1.765, "share_of_its_oxygens_on_Si": 0.26, "share_of_its_oxygens_on_Hf": 0.63}, "Pb": {"effective_coordination_number": 4.65, "oxygen_bond_angstrom": 2.539, "share_of_its_oxygens_on_Si": 0.5, "share_of_its_oxygens_on_Hf": 0.7}}, "Si_O_Si_bridges": 43, "oxygens_on_one_Si": 10, "O_O_bonds": 0}, "structure_from_the_learned_potentials": {"cell_angstrom": [10.5, 10.5, 29.0], "elements": "O O O Si O O Si Si O O O O O O Si O O Si Si O O O Si O O Si Si Si Si O O O Si Si O O O O O O O O O Si O Si O O O O O O Si Si Si O Si O Si O Si O O Si O Si Si O O O O O O O Hf Hf O O O Hf O O O Hf O Hf Hf O O O O Hf O Hf O O Hf O Hf O Hf O O Hf O Hf O O O O O O Hf O O O O Hf Hf Hf O O O O O Hf O Hf O O O Hf Hf Hf O O Hf O Hf O O O O O O O O O Pb O O O Al Al O Al Al Al O Al Pb O O", "tags": "0101010001001100011110011111000000101000011100110011001110000000111100112121111221111222211111112111122221221222211122112221111212112112212211211111111111111111111", "positions_angstrom": [[1.491, 1.993, 8.863], [2.386, 4.021, 10.501], [9.067, 2.102, 5.357], [3.62, 10.406, 14.168], [9.126, 8.83, 7.515], [1.103, 6.217, 11.306], [10.117, 4.784, 8.239], [3.852, 3.66, 6.526], [1.049, 8.034, 7.582], [5.08, 8.526, 10.21], [8.272, 7.332, 5.514], [5.706, 0.946, 8.084], [7.397, 1.906, 10.043], [0.232, 10.222, 8.781], [5.2, 6.271, 7.141], [8.322, 10.027, 5.32], [3.523, 3.583, 8.086], [0.679, 0.913, 9.704], [2.151, 3.949, 12.159], [0.43, 4.094, 12.29], [7.437, 7.566, 10.996], [2.605, 4.09, 5.614], [10.39, 8.672, 8.517], [1.62, 0.338, 10.89], [9.13, 5.917, 12.22], [8.647, 1.963, 11.115], [6.524, 8.921, 10.794], [10.329, 5.271, 11.304], [1.323, 4.971, 5.988], [8.034, 4.657, 5.711], [4.728, 7.453, 6.135], [4.507, 6.543, 8.588], [7.152, 0.854, 8.835], [3.943, 8.838, 6.431], [2.609, 7.868, 10.133], [4.949, 4.838, 6.436], [9.95, 4.789, 9.826], [9.481, 3.463, 7.535], [6.614, 1.457, 5.638], [8.233, 0.871, 7.616], [0.058, 4.29, 5.249], [7.195, 9.939, 9.701], [2.936, 4.806, 13.206], [3.942, 7.927, 9.252], [1.112, 4.947, 7.616], [1.286, 8.006, 5.969], [9.975, 1.788, 10.269], [3.684, 1.836, 10.291], [4.82, 10.1, 6.004], [6.773, 6.34, 7.402], [8.454, 3.375, 11.826], [10.395, 7.952, 9.948], [9.26, 3.594, 5.918], [5.319, 1.043, 6.494], [2.786, 2.907, 9.368], [1.079, 8.636, 12.23], [2.848, 1.159, 11.541], [9.29, 6.03, 7.6], [9.034, 8.709, 5.89], [0.013, 8.662, 5.241], [8.076, 6.075, 6.518], [2.578, 8.879, 5.58], [1.52, 6.485, 5.492], [8.101, 0.973, 5.993], [6.356, 9.508, 12.318], [1.224, 7.77, 10.923], [8.085, 7.17, 12.434], [8.649, 8.542, 13.117], [3.565, 8.89, 8.01], [4.25, 2.17, 6.098], [3.742, 0.23, 12.508], [8.712, 0.808, 12.283], [6.857, 5.424, 23.053], [10.456, 5.762, 17.632], [4.145, 5.661, 23.153], [7.247, 6.128, 15.883], [5.248, 10.055, 18.528], [3.975, 2.108, 18.047], [2.905, 5.861, 17.664], [4.261, 1.758, 23.192], [8.169, 0.309, 23.195], [2.861, 9.026, 14.406], [1.661, 3.501, 16.596], [1.391, 7.046, 18.343], [6.821, 1.821, 18.795], [6.926, 7.351, 22.366], [1.363, 3.617, 21.583], [5.223, 7.374, 23.586], [10.442, 3.541, 23.172], [10.236, 3.482, 18.697], [9.57, 0.276, 18.627], [10.157, 4.031, 16.705], [10.487, 9.689, 14.606], [4.201, 8.734, 19.414], [8.193, 1.366, 20.925], [8.921, 5.004, 15.205], [9.519, 9.132, 22.988], [2.606, 6.828, 20.173], [3.971, 5.498, 19.36], [8.552, 2.641, 16.965], [2.182, 2.506, 18.418], [7.985, 8.109, 23.759], [8.272, 6.234, 21.222], [9.135, 5.161, 22.746], [5.652, 2.008, 21.759], [6.627, 3.737, 17.903], [2.675, 2.168, 22.11], [4.855, 5.448, 21.338], [1.839, 0.768, 19.532], [2.291, 5.074, 22.59], [2.94, 0.05, 23.352], [8.444, 9.065, 21.277], [6.347, 3.93, 21.604], [5.409, 4.084, 19.386], [3.296, 9.559, 21.053], [2.405, 3.939, 19.818], [10.218, 6.821, 23.232], [4.134, 8.988, 22.822], [9.192, 3.731, 13.674], [6.684, 8.765, 14.458], [4.592, 3.708, 23.667], [5.453, 0.069, 23.312], [7.98, 3.348, 22.651], [2.475, 8.818, 18.354], [0.077, 7.089, 19.859], [9.256, 5.515, 19.461], [7.898, 3.928, 19.924], [9.346, 1.853, 22.529], [5.124, 7.058, 19.039], [0.167, 0.403, 23.14], [6.071, 1.852, 16.437], [8.83, 1.989, 19.161], [6.789, 0.168, 21.686], [0.835, 10.158, 18.12], [5.809, 4.779, 16.338], [2.838, 7.401, 23.048], [1.648, 0.272, 21.619], [5.713, 7.489, 15.604], [1.254, 6.879, 21.841], [5.759, 8.822, 21.419], [0.212, 1.947, 21.009], [10.451, 5.02, 21.135], [0.796, 8.848, 21.955], [7.898, 5.421, 17.758], [1.254, 1.1, 16.919], [2.91, 1.2, 14.802], [7.862, 0.066, 14.827], [8.254, 7.948, 15.76], [3.671, 5.874, 15.337], [0.184, 8.445, 17.282], [7.69, 2.657, 14.279], [0.04, 2.753, 14.806], [1.27, 8.538, 13.933], [10.0, 8.184, 15.696], [7.037, 6.738, 13.6], [7.616, 1.668, 15.71], [5.43, 1.135, 17.906], [9.135, 10.179, 13.579], [5.192, 10.24, 14.568], [1.574, 2.063, 15.46], [6.121, 1.277, 12.862], [0.68, 7.197, 14.864], [2.256, 2.344, 12.46]]}, "structure_after_r2SCAN": {"cell_angstrom": [10.5, 10.5, 29.0], "elements": "O O O Si O O Si Si O O O O O O Si O O Si Si O O O Si O O Si Si Si Si O O O Si Si O O O O O O O O O Si O Si O O O O O O Si Si Si O Si O Si O Si O O Si O Si Si O O O O O O O Hf Hf O O O Hf O O O Hf O Hf Hf O O O O Hf O Hf O O Hf O Hf O Hf O O Hf O Hf O O O O O O Hf O O O O Hf Hf Hf O O O O O Hf O Hf O O O Hf Hf Hf O O Hf O Hf O O O O O O O O O Pb O O O Al Al O Al Al Al O Al Pb O O", "tags": "0101010001001100011110011111000000101000011100110011001110000000111100112121111221111222211111112111122221221222211122112221111212112112212211211111111111111111111", "positions_angstrom": [[1.491, 1.993, 8.863], [2.406, 4.023, 10.476], [9.067, 2.102, 5.357], [3.497, 10.27, 14.083], [9.126, 8.83, 7.515], [1.096, 6.178, 11.295], [10.117, 4.784, 8.239], [3.852, 3.66, 6.526], [1.049, 8.034, 7.582], [5.087, 8.546, 10.163], [8.272, 7.332, 5.514], [5.706, 0.946, 8.084], [7.271, 1.922, 10.048], [0.288, 10.189, 8.859], [5.2, 6.271, 7.141], [8.322, 10.027, 5.32], [3.523, 3.583, 8.086], [0.597, 0.982, 9.712], [2.196, 4.036, 12.132], [0.466, 4.057, 12.286], [7.439, 7.552, 10.902], [2.605, 4.09, 5.614], [10.39, 8.672, 8.517], [1.392, 0.6, 11.07], [9.132, 5.91, 12.187], [8.574, 2.004, 11.052], [6.541, 8.916, 10.729], [10.321, 5.222, 11.309], [1.323, 4.971, 5.988], [8.034, 4.657, 5.711], [4.728, 7.453, 6.135], [4.507, 6.543, 8.588], [7.152, 0.854, 8.835], [3.943, 8.838, 6.431], [2.607, 7.843, 10.122], [4.949, 4.838, 6.436], [9.963, 4.764, 9.821], [9.481, 3.463, 7.535], [6.614, 1.457, 5.638], [8.233, 0.871, 7.616], [0.058, 4.29, 5.249], [7.242, 9.928, 9.656], [2.943, 5.017, 13.102], [3.939, 7.924, 9.244], [1.112, 4.947, 7.616], [1.286, 8.006, 5.969], [9.8, 1.84, 10.051], [3.637, 1.782, 10.273], [4.82, 10.1, 6.004], [6.773, 6.34, 7.402], [8.471, 3.425, 11.766], [10.379, 7.874, 9.902], [9.26, 3.594, 5.918], [5.319, 1.043, 6.494], [2.788, 2.89, 9.36], [1.033, 8.643, 12.14], [2.798, 1.221, 11.576], [9.29, 6.03, 7.6], [9.034, 8.709, 5.89], [0.013, 8.662, 5.241], [8.076, 6.075, 6.518], [2.578, 8.879, 5.58], [1.52, 6.485, 5.492], [8.101, 0.973, 5.993], [6.347, 9.508, 12.237], [1.204, 7.721, 10.878], [8.073, 7.154, 12.344], [8.625, 8.534, 13.009], [3.565, 8.89, 8.01], [4.25, 2.17, 6.098], [3.598, 0.124, 12.439], [8.709, 0.85, 12.196], [6.288, 5.532, 22.964], [10.161, 5.561, 17.815], [3.576, 5.769, 23.064], [7.068, 6.133, 15.711], [4.941, 10.297, 18.73], [3.87, 2.334, 18.003], [2.557, 5.873, 17.575], [3.692, 1.867, 23.103], [7.6, 0.418, 23.106], [2.768, 8.867, 14.336], [1.576, 3.416, 16.453], [1.066, 7.035, 18.285], [6.582, 2.036, 18.62], [6.357, 7.46, 22.277], [0.794, 3.725, 21.494], [4.654, 7.482, 23.496], [9.874, 3.65, 23.083], [10.357, 2.905, 18.368], [9.218, 0.213, 18.468], [10.08, 3.9, 16.689], [10.399, 9.674, 14.506], [3.862, 8.877, 19.419], [7.647, 1.486, 20.811], [8.821, 4.977, 15.202], [8.95, 9.24, 22.899], [2.095, 6.702, 20.094], [3.572, 5.511, 19.277], [8.301, 2.725, 16.862], [1.97, 2.461, 18.361], [7.416, 8.218, 23.67], [7.703, 6.342, 21.132], [8.566, 5.269, 22.657], [5.083, 2.116, 21.67], [6.518, 3.945, 17.916], [2.106, 2.276, 22.021], [4.286, 5.556, 21.249], [1.446, 0.79, 19.485], [1.722, 5.182, 22.5], [2.371, 0.159, 23.263], [7.875, 9.173, 21.188], [5.778, 4.038, 21.515], [5.35, 4.337, 19.491], [2.721, 9.585, 20.986], [2.07, 3.917, 19.789], [9.649, 6.929, 23.143], [3.565, 9.096, 22.733], [9.108, 3.701, 13.671], [6.592, 8.756, 14.31], [4.023, 3.817, 23.578], [4.884, 0.177, 23.223], [7.411, 3.456, 22.562], [2.159, 8.816, 18.324], [-0.344, 7.375, 19.754], [8.719, 5.994, 19.346], [8.076, 4.035, 19.392], [8.777, 1.961, 22.44], [4.646, 7.15, 19.009], [-0.402, 0.512, 23.05], [5.858, 1.477, 16.202], [8.625, 1.966, 19.071], [6.22, 0.276, 21.597], [0.526, 10.129, 18.027], [5.743, 4.701, 16.198], [2.269, 7.51, 22.959], [1.079, 0.38, 21.53], [5.537, 7.446, 15.376], [0.686, 6.987, 21.752], [5.191, 8.931, 21.33], [-0.362, 2.041, 20.896], [9.933, 5.204, 21.029], [0.228, 8.956, 21.866], [7.455, 5.912, 17.724], [1.158, 0.956, 16.816], [2.759, 1.035, 14.729], [7.764, 0.094, 14.656], [8.092, 7.971, 15.609], [3.461, 6.007, 15.184], [-0.068, 8.389, 17.144], [7.545, 2.684, 14.211], [-0.097, 2.632, 14.748], [1.151, 8.495, 13.842], [9.826, 8.176, 15.531], [6.99, 6.712, 13.463], [7.446, 1.656, 15.635], [5.225, 1.243, 17.792], [9.062, 10.191, 13.466], [5.068, 10.127, 14.442], [1.459, 1.946, 15.392], [5.995, 1.3, 12.907], [0.509, 7.158, 14.743], [2.506, 2.486, 12.55]]}, "run_times": ["melt and quench of 2 cells with the learned potential PET-MAD, 64 runs (163 atoms): 2,264 to 5,360 s each on 4 vCPUs (AMD EPYC, Intel Xeon).", "r²SCAN relaxation, 128 runs (163 atoms): 98 to 851 s each on 16 vCPUs (AMD EPYC, Intel Xeon).", "HSE06 single point, 4 runs (163 atoms): 408 to 839 s each on 16 vCPUs (AMD EPYC, Intel Xeon)."]}